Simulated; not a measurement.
{"formula": "PdPtSb4", "space_group": "P2_1/c", "property": "Mössbauer parameters", "of": {"nucleus": "121Sb"}, "method": {"name": "r²SCAN", "program": "dft", "known_error": "In our tests its isomer shifts missed 16 measured ones by 0.5 mm/s on average, and its quadrupole couplings missed 83 measured ones of various elements, three of them Sb's, by 10% in the median."}, "notes": ["The parameters are for atoms at rest. Velocities are for the γ ray of 37.13 keV. The coupling is eQVzz, for the ground level's tabulated quadrupole moment Q of −543 mb (Stone, IAEA, INDC(NDS)-0833, 2021). A site's number counts its element's sites in the structure's order.", "The isomer shift is against InSb, from the density at the nucleus by a straight line that is fitted to the measured shifts of 16 sites. In our tests that line put InSb itself at +0.47 mm/s, and not at zero. How well it ranks similar crystals hasn't been tested.", "Spin–orbit coupling is left out, which can move the gradients at and beside Pt and Sb. In our tests it moved some heavy elements' by next to nothing, and Bi's in Bi₂Se₃ by over half."], "values": {"sites": {"Sb1": {"isomer_shift_mm_per_s": -0.83, "quadrupole_coupling_mm_per_s": -2.47, "Vzz_1e21_V_per_m2": 5.64, "asymmetry": 0.21, "Vzz_axis": "towards a neighbouring Sb"}, "Sb2": {"isomer_shift_mm_per_s": -0.6, "quadrupole_coupling_mm_per_s": -2.35, "Vzz_1e21_V_per_m2": 5.35, "asymmetry": 0.15, "Vzz_axis": "towards a neighbouring Sb"}}, "mean_isomer_shift_mm_per_s": -0.71}, "structure": {"cell": {"a": 6.514, "b": 6.516, "c": 6.513, "beta": 90.2}, "sites": [["Pd", "2a", 0, 0, 0], ["Pt", "2d", 0.5, 0, 0.5], ["Sb", "4e", 0.1256, 0.1264, 0.3759], ["Sb", "4e", 0.3751, 0.6245, 0.3742]], "relaxed_in": "r²SCAN", "starting_structure": "a calculated one from the Alexandria database"}, "ground_state": {"method": "r²SCAN", "program": "dft", "energy_above_hull_meV_per_atom": 3, "magnetic_order": "none"}, "notes_on_the_results": {"notes": ["By Löwdin's projections, Sb1's valence shell holds 1.72 s and 3.28 p electrons, of which the p orbital along the axis of Vzz holds 1.00 electrons, and the two across it 1.14 each on average; Sb2's valence shell holds 1.71 s and 3.28 p electrons, of which the p orbital along the axis of Vzz holds 1.00 electrons, and the two across it 1.14 each on average. These counts move charge from anions to cations, so they compare only between sites with like neighbours, and to about 0.03 electron. In our tests an imbalance of under 0.2 electron followed the gradient poorly. In a few test crystals an s electron was worth about −19 mm/s of shift, and a p electron +1."]}, "run_times": {"this_property": ["r²SCAN single point with electric field gradients, 2 runs (12 atoms): 14 s (320 k-points) and 25 s (686 k-points) on 16 vCPUs (AMD EPYC).", "r²SCAN single point (12 atoms, 320 k-points): 22 s on 16 vCPUs (AMD EPYC).", "Together these used 16 vCPU-minutes."]}}